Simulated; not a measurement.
{"formula": "Hg2GeSiP4", "space_group": "I-4", "property": "surface energy and band edges", "of": {"face": "(0 0 1)", "terminations": ["half a plane of P, with HgSi at 1.31 Å beneath it as cut", "half a plane of P, with HgGe at 1.38 Å beneath it as cut"]}, "method": {"name": "r²SCAN on a slab, with HSE06 for the band edges that are marked so", "program": "dft", "known_error": "In our tests on ten faces, ionisation energies were on average 0.4 eV off in HSE06 and 0.8 in r²SCAN, and up to 1.1 and 1.7 too low (MgO), and seven faces' affinities 0.3 and 0.4 eV off on average, and up to 0.9 and 1.2; the surface energy is untested."}, "notes": ["The cut leaves half of one plane on each side, and a face that ends in a whole plane can have very different values.", "The cut breaks 6.2 Hg–P (2.55 Å), 3.1 Ge–P (2.34 Å) and 3.1 Si–P (2.26 Å) bonds per nm², for the two new faces together.", "The slab's two sides differ, so its energy and stress are their means, and any pair of numbers is in the order of the terminations.", "The slab is bare and stoichiometric. A learned potential (PET-OMat) chose its cut and starting positions, from which r²SCAN relaxed it, with its middle held. A reconstruction may have been missed.", "The values leave out spin–orbit coupling."], "caution": "Some of these results are doubtful; see the notes after them.", "values": {"mean_surface_energy_J_per_m2": 0.81, "ionisation_energy_eV": [5.42, 5.31], "electron_affinity_eV": [4.42, 4.32], "ionisation_energy_hse06_eV": [5.65, 5.54], "electron_affinity_hse06_eV": [4.23, 4.11], "mean_tensile_surface_stress_averaged_over_directions_N_per_m": 1.2, "outer_atoms_move_out_from_slab_middle_A": [{"P": 0.13}, {"P": 0.12}]}, "structure": {"cell": {"a": 5.691, "c": 10.748}, "sites": [["Hg", "2a", 0, 0, 0], ["Hg", "2c", 0, 0.5, 0.25], ["Ge", "2b", 0, 0, 0.5], ["Si", "2d", 0, 0.5, 0.75], ["P", "8g", 0.2124, 0.2562, 0.628]], "relaxed_in": "r²SCAN", "starting_structure": "a calculated one from the Open Quantum Materials Database", "slab": {"atoms": 64, "thickness_A": 21.5, "surface_cell": {"a": 5.69, "b": 11.38, "gamma": 90.0}}}, "ground_state": {"method": "r²SCAN", "program": "dft", "energy_above_hull_meV_per_atom": 4, "magnetic_order": "none"}, "notes_on_the_results": {"notes": ["Relaxing forms new P–P bonds of 2.23 Å.", "It moves Si atoms by up to 1.0 Å, so the values are of a face that has rearranged, and may no longer end as it was cut.", "Another cut of this face, which the learned potential puts about as low or lower, wasn't calculated to the end or failed a check.", "The remaining notes are on the crystal's structure and ground state.", "Without spin–orbit coupling, a narrow gap in r²SCAN of a compound of Sb, Te, Hg or Tl can be too wide as well as too narrow."]}, "run_times": {"this_property": ["The learned potential PET-OMat, first guess at the structure, which DFT may not use (8 atoms): 7 s on 4 vCPUs (Intel Xeon).", "The learned potential PET-OMat, screening and relaxations of candidate slabs, 4 runs (at most 128 atoms): from 80 s (1 face) to 6.0 min (14 faces) on 16 vCPUs, summing to 11 min.", "r²SCAN single point, 26 runs: from 12 s (24 atoms, 25 k-points, cell with vacuum) to 5.1 min (96 atoms, 30 k-points, cell with vacuum) on 16 vCPUs (AMD EPYC), summing to 28 min.", "r²SCAN single point, 3 runs: from 19 s (8 atoms, 225 k-points) to 27 s (24 atoms, 9 k-points, cell with vacuum) on 4 vCPUs (AMD EPYC), summing to 67 s.", "r²SCAN single point (16 atoms, 702 k-points): 94 s on 16 vCPUs (AMD EPYC).", "r²SCAN single point, 2 runs: 13 s (8 atoms, 175 k-points) and 26 s (16 atoms, 108 k-points) on 4 vCPUs.", "r²SCAN relaxation in a fixed cell, 4 runs (cell with vacuum): from 31 s (24 atoms, 16 k-points, 7 steps) to 67 s (64 atoms, 8 k-points, 7 steps) on 16 vCPUs (AMD EPYC), summing to 3.2 min.", "r²SCAN single point with band energies, 2 runs (cell with vacuum): 52 s (40 atoms, 25 k-points, bands at 20 k-points) and 2.0 min (64 atoms, 15 k-points, bands at 22 k-points) on 16 vCPUs (AMD EPYC).", "r²SCAN single point with band energies (8 atoms, 5×5×5 k-mesh, bands at 1 k-point): 10 s on 4 vCPUs (AMD EPYC).", "HSE06 single point with band energies (8 atoms, 5×5×5 k-mesh, bands at 2 k-points): 23 s on 16 vCPUs (AMD EPYC).", "HSE06 single point, 2 runs (cell with vacuum): 48 s (24 atoms, 9 k-points) and 2.3 min (48 atoms, 6 k-points) on 16 vCPUs (AMD EPYC).", "Together these used 13 vCPU-hours.", "These runs were for 7 cuts of its faces together."]}}